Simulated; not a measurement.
{"formula": "BaAgSn2S4", "space_group": "Cmcm", "property": "optical response and colour of a metal", "method": {"name": "r²SCAN+rVV10", "program": "dft", "known_error": "In our tests on 21 metals, its reflectance near 633 nm missed the measured one by 4 percentage points in the median, but by 19 to 28 in copper, TiN and AuAl₂, and in an earlier test by 38 in VN."}, "notes": ["The spectrum is that of independent particles, without local fields or spin–orbit coupling. The free electrons' damping isn't calculated, but taken as 0.1 eV. The transitions between bands are smeared by 0.1 eV, and their lifetimes, which would smooth peaks and dips, are left out.", "A reflectance is a flat surface's at normal incidence, and the colour is that of its mirror reflection in daylight. They and ε are means over polarisations. The film is free-standing and has that mean ε, and the sunlight is AM1.5G. The sphere is far smaller than the wavelength, and a value for a range is a mean over photon energy.", "The lowest plasmon is taken as the first energy at which ε₁ rises through zero with an ε₂ under 2, or under 5 if that zero is sharp. The strongest peak of energy loss can lie far higher. Over 8 eV ε₁ often grazes zero, so the plasmon can be many eV wide, and another zero could have counted. Its energy hasn't been tested against measurement."], "values": {"unscreened_plasma_energy_of_free_electrons_eV": 2.16, "least_unscreened_plasma_energy_over_polarisations_eV": 1.64, "polarisation_of_plasmon_and_onset": "along a", "lowest_plasmon_eV": 13.98, "interband_onset_eV": null, "reflectance_percent": {"450 nm": 37, "550 nm": 33, "633 nm": 31, "650 nm": 30}, "permittivity_at_633_nm": {"ε1": 11, "ε2": 3.9}, "interband_ε2": {"0.5 eV": 3.1, "0.75 eV": 5.3, "1 eV": 3.6, "1.25 eV": 3.8, "1.5 eV": 2.8, "2 eV": 4.1, "3 eV": 10, "5 eV": 8.8}, "colour_CIELAB": {"L*": 64, "a*": 0, "b*": -5, "C*": 5}, "sunlight_absorbed_by_an_opaque_piece_percent": 69, "daylight_through_a_10_nm_film_percent": 49, "width_of_hyperbolic_range_eV": 0.07, "absorption_of_a_small_sphere_in_water_um2_per_um3": {"400 to 700 nm": 6.9, "700 to 1350 nm": 3.7}, "mean_interband_ε2_from_800_to_2500_nm": 4.0}, "structure": {"cell": {"a": 4.196, "b": 13.149, "c": 14.154}, "sites": [["Ag", "4c", 0, 0.1515, 0.25], ["Ba", "4c", 0, 0.8805, 0.25], ["Sn", "8f", 0, 0.3716, 0.5547], ["S", "4a", 0, 0, 0], ["S", "4c", 0, 0.554, 0.25], ["S", "8f", 0, 0.2702, 0.1083]], "relaxed_in": "r²SCAN+rVV10", "starting_structure": "a calculated one from the Alexandria database"}, "ground_state": {"method": "r²SCAN+rVV10", "program": "dft", "energy_above_hull_meV_per_atom": 117, "magnetic_order": "none"}, "notes_on_the_results": {"notes": ["The free electrons' plasma energy is 2.16 eV (2.4 along a, 1.6 along b and 2.3 along c). The plasmon is given for light polarised along a, where the crystal conducts best. That polarisation's ε₁ first rises through zero at 0.88 eV, but with an ε₂ of 3.2 that is too damped to count as a plasmon. With such a loss a zero counts only if its width is under a fifth of its energy, and this one's width is 0.27 eV, which depends on the assumed damping. The lowest zero that is sharp, or has little loss, is the plasmon at 13.98 eV.", "Up to 8 eV, the mean ε₂ of the transitions between bands has local peaks of 5.4 at 0.7 eV and 13 at 3.5 eV. For light polarised along a, the ε₂ of the transitions between bands is already over 1 at 0.3 eV, the lowest energy that is looked at, so no onset is given. But it falls under 1 higher up. Counting only energies below 5 eV, it stays there longest from 1.14 eV, and that stretch ends at 1.36 eV. A clear window, in which it stays under 1 just above the plasmon, is looked for only where the plasmon lies under 5 eV.", "At 633 nm, depending on the polarisation, it reflects 32% along a, 27% along b and 33% along c, a contrast of 6 points.", "Between 0.5 and 5 eV, a small sphere of it in water absorbs with its most prominent peak at 0.81 eV, where its cross-section for each volume is 9.6 μm² per μm³ and ε is −1.8 + 4.4i for the polarisation that absorbs most. By 5 eV that cross-section has risen further, to 52. The sphere's plasmon needs ε₁ near −3.5 and a small ε₂.", "From 0.53 eV to 0.60 eV the crystal is hyperbolic: ε₁ is negative for one polarisation and positive for another, and in both larger in size than ε₂. The loss matters least at 0.56 eV, where ε is −10 + 7.3i along a, 6.6 + 5.1i along b and −2.4 + 7.1i along c. Its lower end is set by the positive ε₁, and just beyond it ε is 4.9 + 5.2i along b. Its upper end is set by the negative ε₁, and just beyond it ε is −7.2 + 7.3i along a."]}, "run_times": {"this_property": ["r²SCAN+rVV10 single point with independent-particle optics (16 atoms, 225 k-points, 201 bands, k·p interpolation between the k-points): 45 s on 16 vCPUs (AMD EPYC)."]}}